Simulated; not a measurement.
{"formula": "Rb2KFeOF5", "space_group": "I4mm", "property": "relaxed structure and formation energy", "method": {"name": "r²SCAN+U (U = 2.5 eV on Fe)", "program": "dft", "known_error": "On oxides and halides with a U in our tests, it missed measured formation enthalpies by 0.03 eV per atom and volumes by 1% on average. Its competing phases and elements may have used any of our builds. Put on one zero, their energies agreed within 0.13 meV per atom in nine of ten, but about one magnetic run in fifty ended in another state."}, "notes": ["A learned potential took the relaxation's first steps, and DFT finished it. No distortion of lower symmetry was looked for, except any that an order of spins or orbitals brings, so the crystal may be unstable against one.", "The hull is built from a list of measured and predicted phases of these elements, in the same method. Most of those were relaxed by a learned potential and then loosely by DFT, which in a few left the potential's cell as it was.", "The energies of the metals with a U, and of O₂, F₂ and Cl₂, each have a shift that is fitted to measured formation enthalpies.", "In our tests on fluorides of Cr and Co, the method favoured the metal's higher valence by about 0.2 eV per metal atom, which bears on the energy above the hull.", "A label such as F1 counts that element's sites, in the structure's order.", "The formation energy is relative to bcc Rb, bcc K, Fe's fitted energy, O₂'s fitted energy and F₂'s fitted energy.", "Our list of phases has no other structure of this formula, so none was compared.", "In our tests on five chlorides and bromides, the gap in r²SCAN with a U was up to 1.5 eV too narrow. We have tested no fluoride, whose gap may be several eV too narrow.", "r²SCAN+U can choose the wrong magnetic order, or give one to a crystal that really has none."], "caution": "Some of these results are doubtful; see the notes after them.", "values": {"formation_energy_eV_per_atom": -2.606, "energy_above_hull_meV_per_atom": 80, "band_gap_eV": 2.0, "gap_is_direct": false, "least_direct_gap_eV": 2.07, "density_g_per_cm3": 3.69, "volume_Å3_per_atom": 16.96, "magnetic_order": "ferromagnetic", "kind_of_order_is_decided_in_this_method": false, "net_moment_μB_per_formula_unit": 4.0, "dimensions_of_bonding": 3, "is_polar": true, "nearest_neighbours_Å": {"Fe–O": 1.66, "Fe–F": 1.9, "K–F": 2.5, "Rb–F": 3.07}, "neighbours": {"Rb": "10 F (4 at 3.07, 4 at 3.14 and 2 at 3.15 Å) and 2 O at 3.16 Å [distorted RbF₁₀O₂ cuboctahedron]", "K": "5 F at 2.50 Å and 1 O at 2.56 Å [KF₅O octahedron]", "Fe": "1 O at 1.66 Å and 5 F (1 at 1.90 and 4 at 1.94 Å) [FeOF₅ octahedron, uneven bonds, angles 86 to 94°]", "O": "1 Fe at 1.66 Å, 1 K at 2.56 Å and 4 Rb at 3.16 Å", "F1": "1 Fe at 1.90 Å, 1 K at 2.50 Å and 4 Rb at 3.15 Å", "F2": "1 Fe at 1.94 Å, 1 K at 2.50 Å and 4 Rb (2 at 3.07 and 2 at 3.14 Å)"}, "shortest_distances_of_other_pairs_Å": {"Rb–Fe": 3.76, "Rb–K": 3.8}, "lowest_mixture_of_other_formulas": [{"formula": "Rb2KFeF6", "space_group": "Fm-3m", "share_of_atoms": 0.667, "formation_energy_eV_per_atom": -2.946, "structure_is_from": "the Materials Project"}, {"formula": "RbF", "space_group": "Fm-3m", "share_of_atoms": 0.133, "formation_energy_eV_per_atom": -2.881, "structure_is_from": "the Materials Project"}, {"formula": "Fe2O3", "space_group": "R-3c", "share_of_atoms": 0.083, "formation_energy_eV_per_atom": -1.703, "structure_is_from": "the Materials Project"}, {"formula": "KF", "space_group": "Fm-3m", "share_of_atoms": 0.067, "formation_energy_eV_per_atom": -2.939, "structure_is_from": "the Materials Project"}, {"formula": "O2", "share_of_atoms": 0.05}], "energy_above_that_mixture_meV_per_atom": 80}, "structure": {"cell": {"a": 6.271, "c": 8.625}, "sites": [["Rb", "4b", 0, 0.5, 0], ["K", "2a", 0, 0, 0.248], ["Fe", "2a", 0, 0, 0.7587], ["O", "2a", 0, 0, 0.9514], ["F", "2a", 0, 0, 0.5381], ["F", "8c", 0.2183, 0.2183, 0.7441]], "relaxed_in": "r²SCAN+U (U = 2.5 eV on Fe)", "before_relaxation": {"source": "a calculated one from the Alexandria database", "space_group": "I4mm", "cell": {"a": 6.378, "c": 8.801}, "sites": [["Rb", "4b", 0, 0.5, 0], ["K", "2a", 0, 0, 0.2485], ["Fe", "2a", 0, 0, 0.7588], ["O", "2a", 0, 0, 0.953], ["F", "2a", 0, 0, 0.5387], ["F", "8c", 0.2178, 0.2178, 0.7454]]}}, "notes_on_the_results": {"notes": ["Another state ties with parallel spins, which are shown by convention.", "The lowest orders that were compared lie within 1 meV per magnetic atom of each other, so in this method the crystal would order only below about 10 K, if at all, unless other pairs of spins couple more strongly.", "The magnetic order is undecided, since the lowest states are too close to rank with confidence.", "The gap depends on the order: in r²SCAN+U and on the same k-points, another state, with opposed spins and no net moment, has a gap that is 0.11 eV wider.", "Occupations of the d shells' natural orbitals, out of 1 for each spin, with U = 2.5 eV on Fe: Fe, majority 1.00, 0.99 × 3, 0.66 and minority 0.34, 0.24 × 2, 0.21, 0.08.", "The electrons with a U may settle in several states, and this is the lowest that a search found in this cell.", "The band gap is indirect, from Γ to the zone-boundary point k = (0, 0, 1). Both edges of the gap belong to the majority spin. The least direct gap within one spin lies at the zone-boundary point k = (0, 0, 1). Here k is in the reciprocal axes of the conventional cell."]}, "run_times": {"relaxation_and_ground_state": ["The learned potential PET-OMat, first guess at the structure, which DFT may not use (10 atoms): 7 s on 4 vCPUs (AMD EPYC).", "r²SCAN+U single point, 11 runs (spin-polarised): from 8 s (10 atoms, 75 k-points) to 36 s (20 atoms, 32 k-points, light settings) on 4 vCPUs, summing to 4.2 min.", "r²SCAN+U single point (20 atoms, 108 k-points, spin-polarised): 31 s on 16 vCPUs (Intel Xeon).", "r²SCAN+U search for the lowest filling of the orbitals, 2 runs (10 atoms, 16 k-points, spin-polarised, light settings): 12 to 13 s each on 4 vCPUs (Intel Xeon).", "r²SCAN+U relaxation (10 atoms, 75 k-points, spin-polarised, 5 steps): 37 s on 4 vCPUs (Intel Xeon).", "r²SCAN+U single point (10 atoms, 75 k-points, light settings): 13 s on 4 vCPUs (Intel Xeon).", "r²SCAN+U single point with band energies (10 atoms, 6×6×6 k-mesh, bands at 59 k-points, spin-polarised): 7 s on 16 vCPUs (AMD EPYC).", "r²SCAN+U single point with band energies, 2 runs (10 atoms, 6×6×6 k-mesh, spin-polarised): 16 s (bands at 15 k-points) and 43 s (bands at 14 k-points) on 4 vCPUs.", "Together these used 36 vCPU-minutes."]}}